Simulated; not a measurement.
{"property": "hyperfine couplings of a paramagnetic defect, as ESR and ENDOR would see them", "host": "4H-SiC", "formula": "SiC", "defect": "Ga on a site of Si next to a vacancy of C", "symbol": "Ga_Si–v_C", "charge": 0, "spin_S": "1/2", "lies_on": "the hexagonal site of Si and the quasi-cubic site of C", "method": "Every coupling is calculated by DFT, and not measured, in the plane-wave PAW program VASP 6.6.1 (a patched build), with the tensors as in Szász, Hornos, Marsman and Gali (Phys. Rev. B 88, 075202). Each is under its method's name: the screened hybrid HSE06; DD-PBE0, an unscreened hybrid with a share of 1/ε∞ = 0.151 of exact exchange (with ε∞ from r²SCAN in our DFT code); the meta-GGA r²SCAN; or the GGA PBEsol. With less exact exchange a trapped carrier tends to spread further. The cell has 160 sites, on r²SCAN's lattice from our DFT code, with the Γ point alone, a cutoff of 405 eV and the PAW files C, Ga_d_GW and Si_GW. The starting structure and the spin came from an earlier search over sites, shapes and spins, in r²SCAN and HSE06 in our DFT code. HSE06 relaxed it at that spin, aiming at forces under 0.05 eV/Å. Each method was then made self-consistent at that one structure and spin, from HSE06's orbitals. To show the one k-point's error, which is probably smaller in the hybrids, PBEsol was also run on a 2×2×2 Monkhorst–Pack mesh. The contact term includes VASP's perturbative term for the core's polarisation at C, which VASP finds with a GGA's potential in every method. It leaves out the frozen core's polarisation at Ga and Si. The calculation is scalar-relativistic, with no spin–orbit coupling, and so has no g shift and no orbital term. It has no vibrations either. Nuclear spins, moments and abundances are from EasySpin's table, after Stone (IAEA INDC(NDS)-0658 and 0650).", "lab_check": "For nuclei other than transition-metal guests' own, the method passed its check against 73 measured couplings of 45 centres: HSE06's median error in a coupling's size was 7%, with 65 within 30%. DD-PBE0's was 7%, r²SCAN's 10% and PBEsol's 19%. HSE06's median error in 16 measured quadrupole couplings' sizes was 8%, and 58 of 71 centres had the point group of their source's model. Signs weren't checked, and many of the measured values were read from abstracts or from others' tables. Another 8 measured centres have no finished calculation.", "known_error": "In tests in HSE06 on a few centres, the largest coupling of the atom with the most spin changed by up to 7% in a cell twice as large (5 centres, in SiC, AlN, Si₃N₄ and HfO₂), by up to 3% with a higher cutoff and finer grids (9 centres), and by under 1% when relaxed further (10). In the first two of those tests, weaker couplings changed by up to 11% and 6%. All of those were at the Γ point. For five more centres in smaller cells of InGaZnO₄, In₂O₃ and ZnO, three of them at a mean-value point, the higher cutoff and finer grids changed none by over 4%. In narrower gaps the spin reaches further, and the errors are larger: for Se⁺ in Si, in PBEsol, 512 sites on a mesh changed the nearest Si's coupling by about 20%, and a weaker one by over a factor of two. Each PAW file was tested on a few small radicals or free ions, against all-electron X2C in PySCF in the same functional, with the coupling's operator by our own code. Each isotope below has VASP's error in a for the worst test with s-like spin, and for the worst with pure p or d spin, whose a comes from polarisation alone, where there was such a test. Those errors are percentages of the all-electron HSE06 value, and a positive one lies on the side away from zero. With p or d spin, much of r²SCAN's and PBEsol's difference from HSE06 in a is this error in the core's treatment, so b and the atoms' spins compare the functionals more fairly. The field gradients weren't tested in that way. Quadrupole couplings of B, Zn, Ga, Ge and In may be somewhat off. Searching 61 defects again, with three times the random moves, found a lower state at 7 of their 183 stable charges (4%).", "definitions": "Couplings are for H = S·A·I, with the state's whole spin S, and include the sign of the isotope's magnetic moment. The isotropic part a is the contact term. The axial part b is half of the dipolar principal value of largest size, so an axial tensor has a + 2b along its axis and a − b across it. At g = 2, 28.0 MHz splits a line by 1 mT. Vzz is the electric field gradient's principal value of largest size, and η is |Vxx − Vyy|/|Vzz|. In the methods other than HSE06, b and Vzz are from the principal values whose axes lie nearest to HSE06's. An atom's spin is the net spin, in electrons, of all the space that is nearer to it than to any other atom, so a vacancy's is shared among its neighbours. The parts by angular momentum are those within its PAW sphere, which misses much of a diffuse orbital and can take in some of a neighbour's. Places are in Å from the defect's middle. They and the axes are in the Cartesian frame of the primitive cell below. A small v is a vacancy.", "structure_in_HSE06": {"in_words": "One Ga lies on a 4-fold site of Si, with 3 C at 1.98 to 2.00 Å. A 4-fold site of C is empty, 1.88 Å from the Ga.", "atoms_as_element_x_y_z_spin": ["Ga 0.77 -0.44 0.31 0.01", "Si -0.82 2.18 0.38 0.10", "Si -2.31 -0.38 0.40 0.10", "Si -0.72 0.42 -2.28 0.38", "C 2.37 0.50 -0.36 0.01", "C 0.75 -2.31 -0.36 0.01", "C 0.74 -0.43 2.31 0.01"]}, "spin_on_all_atoms_by_element": {"HSE06": {"C": 0.27, "Ga": 0.01, "Si": 0.72}, "DD-PBE0": {"C": 0.27, "Ga": 0.02, "Si": 0.71}, "r²SCAN": {"C": 0.26, "Ga": 0.01, "Si": 0.73}, "PBEsol": {"C": 0.29, "Ga": 0.02, "Si": 0.69}, "PBEsol on the mesh": {"C": 0.29, "Ga": 0.03, "Si": 0.69}}, "isotopes": {"⁶⁹Ga": {"I": "3/2", "γ/2π_MHz/T": 10.248, "Q_barn": 0.171, "natural_abundance_percent": 60.108, "tests_on_radicals": {"with s-like spin": {"all_electron_a_in_HSE06_MHz": 1783, "VASP's_error_percent": {"HSE06": -1, "r²SCAN": -3, "PBEsol": 0}}, "with pure p spin": {"all_electron_a_in_HSE06_MHz": -310, "VASP's_error_percent": {"HSE06": 22, "r²SCAN": 31, "PBEsol": 5}}, "VASP's_error_in_b_in_HSE06_percent": -2}}, "²⁹Si": {"I": "1/2", "γ/2π_MHz/T": -8.465, "natural_abundance_percent": 4.6832, "tests_on_radicals": {"with s-like spin": {"all_electron_a_in_HSE06_MHz": -416, "VASP's_error_percent": {"HSE06": 1, "r²SCAN": -5, "PBEsol": 2}}, "with pure p spin": {"all_electron_a_in_HSE06_MHz": -145, "VASP's_error_percent": {"HSE06": 3, "r²SCAN": -15, "PBEsol": 8}}, "VASP's_error_in_b_in_HSE06_percent": -1}}, "¹³C": {"I": "1/2", "γ/2π_MHz/T": 10.708, "natural_abundance_percent": 1.07, "tests_on_radicals": {"with s-like spin": {"all_electron_a_in_HSE06_MHz": 288, "VASP's_error_percent": {"HSE06": 1, "r²SCAN": 9, "PBEsol": 5}}, "with pure p spin": {"all_electron_a_in_HSE06_MHz": 83.2, "VASP's_error_percent": {"HSE06": 5, "r²SCAN": 40, "PBEsol": 19}}, "VASP's_error_in_b_in_HSE06_percent": 3}}}, "about_the_shells": "No symmetry was imposed on the runs. The approximate point group has those of the crystal's operations that keep the nearby atoms within 0.07 Å (0.2 Å in a flexible network, if its bonds match), and the main spins and their couplings within 15%, in HSE06 or on a mesh if one was run. Spins and tensors are averaged over it, since the supercell and its k-point often have less symmetry than the defect. Where they split like nuclei by more than that, the group found is too low. A shell is the nuclei of one element that lie about as far from the defect's middle and whose principal values match within about 5% of the largest, by symmetry or by chance. Its values are their mean, and its place, neighbours and axis are those of one of them. Only the defect's own atoms, those with the most spin and the most strongly coupled are given, and none that lies nearly as close to the defect's image in the next cell. The values are for one frozen structure, whose spin can be gathered on fewer atoms than ESR finds. A real centre that hops or tunnels between like distortions shows their average, and one on another of the host's sites may differ.", "approximate_point_group": "Cs", "shells": [{"nucleus": "⁶⁹Ga", "count": 1, "role": "the defect's own", "caution": "Some of these results are doubtful; see the notes after them.", "place_Å": "0.77 -0.44 0.31", "from_the_nearest_atom_with_the_most_spin_Å": 3.11, "neighbours": "3 C at 1.98 to 2.00 Å", "spin_on_each_atom": {"HSE06": 0.015, "DD-PBE0": 0.017, "r²SCAN": 0.011, "PBEsol": 0.021, "PBEsol on the mesh": 0.026}, "spin_in_its_sphere_in_HSE06": {"s": -0.003, "p": -0.008, "d": 0.008}, "isotropic_a_MHz": {"HSE06": -55.3, "DD-PBE0": -48.2, "r²SCAN": -46.7, "PBEsol": -29.3, "PBEsol on the mesh": -17.3}, "axial_b_MHz": {"HSE06": -3.36, "DD-PBE0": -2.94, "r²SCAN": -3.8, "PBEsol": -2.09, "PBEsol on the mesh": -2.04}, "principal_values_in_HSE06_MHz": [-62.0, -54.6, -49.3], "axis_of_b_in_HSE06": "0.87 -0.50 0.01", "quadrupole_coupling_eQVzz/h_MHz": {"HSE06": 77.7, "DD-PBE0": 76.5, "r²SCAN": 75.3, "PBEsol": 73.6, "PBEsol on the mesh": 73.9}, "η_in_HSE06": 0.02, "notes_on_the_results": {"caution": ["Between the one k-point and the mesh, PBEsol differs by over a third in this shell's largest hyperfine coupling, so every method is rough there."]}}, {"nucleus": "²⁹Si", "count": 1, "role": "the one with the most spin in HSE06", "place_Å": "-0.72 0.42 -2.28", "neighbours": "3 C at 1.87 to 1.89 Å", "spin_on_each_atom": {"HSE06": 0.384, "DD-PBE0": 0.369, "r²SCAN": 0.385, "PBEsol": 0.326, "PBEsol on the mesh": 0.326}, "spin_in_its_sphere_in_HSE06": {"s": 0.045, "p": 0.142, "d": 0.004}, "isotropic_a_MHz": {"HSE06": -394, "DD-PBE0": -378, "r²SCAN": -431, "PBEsol": -345, "PBEsol on the mesh": -338}, "axial_b_MHz": {"HSE06": -47.7, "DD-PBE0": -45.9, "r²SCAN": -47.1, "PBEsol": -40.2, "PBEsol on the mesh": -40.4}, "principal_values_in_HSE06_MHz": [-489, -347, -346], "axis_of_b_in_HSE06": "0.03 -0.01 1.00"}, {"nucleus": "²⁹Si", "count": 2, "place_Å": "-0.82 2.18 0.38", "from_the_nearest_atom_with_the_most_spin_Å": 3.19, "neighbours": "3 C at 1.87 to 1.91 Å", "spin_on_each_atom": {"HSE06": 0.104, "DD-PBE0": 0.103, "r²SCAN": 0.105, "PBEsol": 0.099, "PBEsol on the mesh": 0.106}, "spin_in_its_sphere_in_HSE06": {"s": 0.01, "p": 0.024, "d": 0.009}, "isotropic_a_MHz": {"HSE06": -90.4, "DD-PBE0": -89.4, "r²SCAN": -103, "PBEsol": -88.2, "PBEsol on the mesh": -91.1}, "axial_b_MHz": {"HSE06": -9.31, "DD-PBE0": -9.1, "r²SCAN": -9.99, "PBEsol": -8.25, "PBEsol on the mesh": -9.36}, "principal_values_in_HSE06_MHz": [-109, -82.3, -79.9], "axis_of_b_in_HSE06": "0.20 0.98 0.04"}, {"nucleus": "¹³C", "count": 2, "place_Å": "-0.75 -1.36 -2.85", "from_the_nearest_atom_with_the_most_spin_Å": 1.87, "neighbours": "4 Si at 1.87 to 1.89 Å", "spin_on_each_atom": {"HSE06": 0.041, "DD-PBE0": 0.04, "r²SCAN": 0.039, "PBEsol": 0.038, "PBEsol on the mesh": 0.041}, "spin_in_its_sphere_in_HSE06": {"s": 0.004, "p": 0.016}, "isotropic_a_MHz": {"HSE06": 26.9, "DD-PBE0": 25.9, "r²SCAN": 30.4, "PBEsol": 23.4, "PBEsol on the mesh": 23.3}, "core's_part_of_a_in_HSE06_MHz": -2.78, "axial_b_MHz": {"HSE06": 3.53, "DD-PBE0": 3.46, "r²SCAN": 3.5, "PBEsol": 3.17, "PBEsol on the mesh": 3.46}, "principal_values_in_HSE06_MHz": [34.0, 23.5, 23.3], "axis_of_b_in_HSE06": "0.00 0.63 0.77"}, {"nucleus": "¹³C", "count": 2, "place_Å": "-0.78 2.22 2.26", "from_the_nearest_atom_with_the_most_spin_Å": 4.88, "neighbours": "4 Si at 1.87 to 1.89 Å", "spin_on_each_atom": {"HSE06": 0.033, "DD-PBE0": 0.032, "r²SCAN": 0.032, "PBEsol": 0.032, "PBEsol on the mesh": 0.034}, "spin_in_its_sphere_in_HSE06": {"s": 0.004, "p": 0.014}, "isotropic_a_MHz": {"HSE06": 24.6, "DD-PBE0": 24.0, "r²SCAN": 27.7, "PBEsol": 22.8, "PBEsol on the mesh": 23.0}, "core's_part_of_a_in_HSE06_MHz": -2.44, "axial_b_MHz": {"HSE06": 2.89, "DD-PBE0": 2.85, "r²SCAN": 2.93, "PBEsol": 2.69, "PBEsol on the mesh": 2.91}, "principal_values_in_HSE06_MHz": [30.3, 21.9, 21.4], "axis_of_b_in_HSE06": "0.02 0.34 0.94"}, {"nucleus": "²⁹Si", "count": 2, "place_Å": "-0.76 -1.34 -4.74", "from_the_nearest_atom_with_the_most_spin_Å": 3.03, "neighbours": "4 C at 1.88 to 1.89 Å", "spin_on_each_atom": {"HSE06": 0.018, "DD-PBE0": 0.018, "r²SCAN": 0.018, "PBEsol": 0.019, "PBEsol on the mesh": 0.018}, "spin_in_its_sphere_in_HSE06": {"s": 0.003, "p": 0.007, "d": 0.002}, "isotropic_a_MHz": {"HSE06": -23.7, "DD-PBE0": -23.2, "r²SCAN": -24.7, "PBEsol": -21.4, "PBEsol on the mesh": -24.5}, "axial_b_MHz": {"HSE06": -2.83, "DD-PBE0": -2.83, "r²SCAN": -2.92, "PBEsol": -2.76, "PBEsol on the mesh": -2.65}, "principal_values_in_HSE06_MHz": [-29.4, -21.0, -20.8], "axis_of_b_in_HSE06": "-0.02 -0.28 0.96"}, {"nucleus": "¹³C", "count": 1, "place_Å": "-2.29 1.32 -2.82", "from_the_nearest_atom_with_the_most_spin_Å": 1.89, "neighbours": "4 Si at 1.88 to 1.91 Å", "spin_on_each_atom": {"HSE06": 0.027, "DD-PBE0": 0.027, "r²SCAN": 0.025, "PBEsol": 0.027, "PBEsol on the mesh": 0.024}, "spin_in_its_sphere_in_HSE06": {"s": 0.004, "p": 0.01}, "isotropic_a_MHz": {"HSE06": 24.3, "DD-PBE0": 24.4, "r²SCAN": 26.8, "PBEsol": 25.1, "PBEsol on the mesh": 21.0}, "core's_part_of_a_in_HSE06_MHz": -1.44, "axial_b_MHz": {"HSE06": 2.26, "DD-PBE0": 2.25, "r²SCAN": 2.1, "PBEsol": 2.14, "PBEsol on the mesh": 2.03}, "principal_values_in_HSE06_MHz": [28.8, 22.3, 21.9], "axis_of_b_in_HSE06": "0.40 -0.23 0.89"}, {"nucleus": "²⁹Si", "count": 1, "place_Å": "-2.30 1.33 -4.73", "from_the_nearest_atom_with_the_most_spin_Å": 3.05, "neighbours": "4 C at 1.88 to 1.91 Å", "spin_on_each_atom": {"HSE06": 0.015, "DD-PBE0": 0.015, "r²SCAN": 0.015, "PBEsol": 0.017, "PBEsol on the mesh": 0.014}, "spin_in_its_sphere_in_HSE06": {"s": 0.002, "p": 0.007, "d": 0.001}, "isotropic_a_MHz": {"HSE06": -21.5, "DD-PBE0": -21.0, "r²SCAN": -22.1, "PBEsol": -19.1, "PBEsol on the mesh": -21.4}, "axial_b_MHz": {"HSE06": -2.47, "DD-PBE0": -2.51, "r²SCAN": -2.52, "PBEsol": -2.61, "PBEsol on the mesh": -2.16}, "principal_values_in_HSE06_MHz": [-26.4, -19.1, -18.9], "axis_of_b_in_HSE06": "-0.22 0.13 0.97"}], "agreement_between_methods": {"about": "Each is against HSE06. The overlap is 1 − Σ|s − s′|/Σ(|s| + |s′|) over all atoms, and is 1 where their spins are the same. The counts and the mean are over the shells above that have a principal value of 5 MHz or more in HSE06, and the mean is of the changes' sizes, in the principal value whose axis lies nearest to that of HSE06's largest.", "DD-PBE0": {"overlap_of_the_atoms'_spins": 0.98, "shells_with_the_same_sign_of_a": "8 of 8", "same_strongest_shell": true, "mean_change_in_the_largest_principal_value_percent": 3}, "r²SCAN": {"overlap_of_the_atoms'_spins": 0.99, "shells_with_the_same_sign_of_a": "8 of 8", "same_strongest_shell": true, "mean_change_in_the_largest_principal_value_percent": 8}, "PBEsol": {"overlap_of_the_atoms'_spins": 0.92, "shells_with_the_same_sign_of_a": "8 of 8", "same_strongest_shell": true, "mean_change_in_the_largest_principal_value_percent": 13}}, "host_crystal": {"space_group": "P6_3mc", "primitive_cell_Å": ["3.0779 0.0000 0.0000", "-1.5390 2.6655 0.0000", "0.0000 0.0000 10.0772"], "supercell_matrix": [[0, 4, 0], [2, -1, -1], [-5, -2, 0]], "nearest_image_Å": 12.3}, "run_times": ["a rough start in PBEsol or PBEsol+U, an HSE06 relaxation, and the couplings in HSE06 and then in the three other methods, and in PBEsol on a mesh, in VASP (159 atoms): 3,974 s on 16 vCPUs (AMD EPYC)."]}